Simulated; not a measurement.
{"formula": "NiSi", "space_group": "Pmmn", "property": "relaxed structure and formation energy", "method": {"name": "r²SCAN", "program": "dft", "known_error": "On alloys and other crystals with few anions or none in our tests, it missed measured formation enthalpies by 0.05 eV per atom and volumes by 1.5% on average."}, "notes": ["A learned potential took the relaxation's first steps, and DFT finished it. No distortion of lower symmetry was looked for, except any that an order of spins or orbitals brings, so the crystal may be unstable against one.", "The hull is built from a list of measured and predicted phases of these elements, in the same method. Most of those were relaxed by a learned potential and then loosely by DFT, which in a few left the potential's cell as it was.", "In our tests the cohesive energies of 22 transition metals missed by 0.4 eV per atom on average, and a compound carries its elements' errors in proportion.", "The states at the Fermi level are averaged over about 0.1 eV.", "The measured crystal that matches it was made under high pressure, and may be only metastable at normal pressure.", "The formation energy is relative to ferromagnetic fcc Ni and diamond Si.", "A real form can lie above another if it is made at high pressure or temperature. DFT can also misrank two forms, as r²SCAN puts rutile above anatase, and hcp Co above bcc."], "structure": {"origin_choice": 2, "cell": {"a": 2.963, "b": 3.272, "c": 4.669}, "sites": [["Ni", "2a", 0.25, 0.25, 0.1569], ["Si", "2a", 0.25, 0.25, 0.6566]], "relaxed_in": "r²SCAN", "before_relaxation": {"source": "a measured one from the Crystallography Open Database", "space_group": "Pmmn", "origin_choice": 2, "cell": {"a": 3.027, "b": 3.273, "c": 4.698}, "sites": [["Ni", "2a", 0.25, 0.25, 0.1558], ["Si", "2a", 0.25, 0.25, 0.6577]]}}, "values": {"formation_energy_eV_per_atom": -0.414, "energy_above_hull_meV_per_atom": 61, "cohesive_energy_eV_per_atom": 5.07, "band_gap_eV": 0.0, "states_at_fermi_level_per_eV_per_atom": 0.25, "unenhanced_sommerfeld_coefficient_mJ_per_K2_per_mol_of_atoms": 0.59, "density_g_per_cm3": 6.37, "volume_Å3_per_atom": 11.32, "magnetic_order": "none", "dimensions_of_bonding": 3, "is_polar": false, "nearest_neighbours_Å": {"Ni–Si": 2.33}, "neighbours": {"Ni": "6 Si (1 at 2.33, 1 at 2.34 and 4 at 2.37 Å) and 4 Ni at 2.65 Å", "Si": "6 Ni (1 at 2.33, 1 at 2.34 and 4 at 2.37 Å) and 4 Si at 2.65 Å"}, "lowest_mixture_of_other_formulas": [{"formula": "Ni3Si2", "space_group": "Cmcm", "share_of_atoms": 0.625, "formation_energy_eV_per_atom": -0.504, "structure_is_from": "the Materials Project"}, {"formula": "NiSi2", "space_group": "Fm-3m", "share_of_atoms": 0.375, "formation_energy_eV_per_atom": -0.351, "structure_is_from": "the Materials Project"}], "energy_above_that_mixture_meV_per_atom": 33}, "measured": ["Measured at an unlisted temperature: a = 3.027 Å, b = 3.273 Å and c = 4.698 Å (Wood et al., Journal of Applied Crystallography, 2013; COD 2300377). That crystal was made under high pressure. The relaxed volume is 2.8% smaller. In the measured cell, the relaxed fractional coordinates put every atom within 0.01 Å of its measured place.", "The measured bulk modulus is 162 GPa, at room temperature, by x-ray diffraction under pressure, on a polycrystal (Lord et al., Journal of Applied Crystallography, 2015).", "Measured on NiSi (Pnma): Sommerfeld coefficient 0.865 mJ/(K² mol of atoms).", "Measured on NiSi (Pnma): band gap 0 eV (metallic, no gap).", "Measured on NiSi (orthorhombic, Pnma): density 5.92 g/cm³ (theoretical density).", "Measured on NiSi (B31 (MnP type), Pnma): density 5.86 g/cm³.", "Measured on NiSi (Pnma): density 5.93 g/cm³.", "Measured on NiSi (Pnma): formation enthalpy -86.3 kJ/mol, or -0.447 eV/atom.", "Measured on NiSi (Pnma): formation enthalpy -85.3 kJ/mol (298 K).", "Measured on NiSi (Pnma): formation enthalpy -86.3 kJ/mol.", "Measured on SiNi (Pnma): volume 12.09 Å³/atom (diffraction).", "Measured on SiNi (Pnma): volume 12.15 Å³/atom (diffraction).", "Measured on SiNi (Pnma): volume 12.10 Å³/atom (diffraction)."], "notes_on_the_results": {"notes": ["The crystal lies 61 meV per atom above another structure of this formula, a measured one (COD 2300558) in space group Pnma. That structure has a formation energy of −0.475 eV per atom and 11.9 Å³ per atom, and is listed with 8 atoms in its primitive cell. On its own mesh of k-points, that structure's gap is zero in r²SCAN.", "The relaxed crystal is itself among the listed phases, one from the Materials Project, and the Materials Project or the COD lists a sample in its space group.", "No lower state came from starting with parallel spins."]}, "run_times": {"relaxation_and_ground_state": ["The learned potential PET-OMat, first guess at the structure, which DFT may not use (4 atoms): 10 s on 4 vCPUs (AMD EPYC).", "r²SCAN single point, 4 runs (4 atoms): from 4 s (720 k-points, light settings) to 19 s (720 k-points, spin-polarised, light settings) on 4 vCPUs, summing to 40 s.", "r²SCAN relaxation (4 atoms, 840 k-points, 12 steps): 28 s on 4 vCPUs (AMD EPYC 9R45).", "r²SCAN relaxation (4 atoms, 4,480 k-points, 7 steps): 27 s on 16 vCPUs (AMD EPYC).", "r²SCAN single point with band energies (4 atoms, 924 k-points, bands at 732 k-points): 10 s on 4 vCPUs (AMD EPYC).", "Together these used 13 vCPU-minutes."]}}